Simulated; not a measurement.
{"formula": "KPu4S8", "space_group": "C2/m", "property": "band gap", "method": {"name": "HSE06, without phonons or spin–orbit coupling", "program": "dft", "known_error": "We have no test on such magnets, and in our tests on four magnetic dioxides of actinides HSE06 missed the measured gap by 0.3 eV on average."}, "notes": ["HSE06 with spin–orbit coupling isn't set up here for magnets.", "Spin–orbit coupling, which is left out, splits a partly filled f shell, and may change this gap markedly.", "Coordinates of k are in the reciprocal axes of the conventional cell.", "The remaining notes are on the crystal's structure and ground state.", "A partly filled 5f shell has several states in r²SCAN, and a calculation can end in one that is up to 0.1 eV per atom above the lowest, with another gap and another ranking of the magnetic orders.", "r²SCAN+rVV10 can give a metal moments that are too large, or that the real one lacks, and can choose the wrong order."], "caution": "The crystal's structure or ground state is in some doubt; see the notes after the results.", "structure": {"cell": {"a": 13.93, "b": 8.08, "c": 10.146, "beta": 132.68}, "sites": [["K", "2a", 0, 0, 0], ["Pu", "4h", 0, 0.2521, 0.5], ["Pu", "4i", 0.2627, 0, 0.5235], ["S", "4i", 0.001, 0, 0.3225], ["S", "4i", 0.4836, 0, 0.3055], ["S", "8j", 0.2394, 0.2382, 0.3145]], "relaxed_in": "r²SCAN+rVV10", "starting_structure": "a calculated one from the Alexandria database"}, "values": {"band_gap_eV": 0.23, "gap_type": "direct", "valence_top_at": "zone-boundary point k = (0.5, 0.5, −0.5)", "conduction_bottom_at": "zone-boundary point k = (0.5, 0.5, −0.5)", "least_direct_gap_eV": 0.23, "band_gap_with_spin_orbit_eV": null}, "ground_state": {"method": "r²SCAN+rVV10", "program": "dft", "energy_above_hull_meV_per_atom": 114, "band_gap_eV": 0.0, "band_gap_with_spin_orbit_eV": 0.0, "magnetic_order": "ferromagnetic", "kind_of_order_is_decided_in_this_method": false}, "notes_on_the_results": {"notes": ["Both edges belong to the majority spin.", "The valence bands are as high at the zone-boundary point k = (0.5, 0.5, 0), to within 0.01 eV.", "The conduction bands are as low at a point near k = (0, 0.5, 0.5), to within 0.01 eV.", "The remaining notes are on the crystal's structure and ground state.", "The ground state's moments on plutonium are the spins alone, without the orbital moments that spin–orbit coupling brings. The real moments on plutonium, and their order, may be quite different, or they may vanish.", "The magnetic order is undecided, since the lowest states are too close to rank with confidence.", "The ground state's Fermi level lies less than 0.1 eV above a gap of about 0.4 eV, with 1 electron between them for every 13 atoms. r²SCAN puts the filled 5f levels of plutonium too high and the empty ones too low, which can close a gap, and then makes its magnetic order unreliable.", "Spin–orbit coupling takes the ground state's density of states at the Fermi level from 0.88 to 0.66 per eV per atom. So large a change may come from a sharp peak, and is then unreliable."]}, "run_times": {"this_property": ["HSE06 single point with band energies, 3 runs (13 atoms, 45 k-points, spin-polarised): from 29 min to 1.8 h (both of those: bands at 12 k-points) on 32 vCPUs (Intel Xeon), summing to 2.8 h.", "PBEsol+U single point, 2 runs (13 atoms, 9 k-points, spin-polarised): 27 s to 2.9 min each on 4 vCPUs (Intel Xeon).", "PBEsol+U search for the lowest filling of the orbitals (13 atoms, 9 k-points, spin-polarised, light settings): 6.5 min on 4 vCPUs (Intel Xeon).", "Together these used 90 vCPU-hours."]}}